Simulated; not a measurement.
{"formula": "RbK2SbCl6", "space_group": "R3", "property": "electric field gradients and quadrupole couplings", "method": {"name": "r²SCAN+rVV10", "program": "dft", "known_error": "In our tests on 74 crystals, 83 quadrupole couplings of various elements lay typically 10% from the measured ones, and within 25% four times in five, though small ones can be far off."}, "notes": ["The gradients are for atoms at rest. Vzz is the tensor's principal value of largest size. A coupling is the size of eQVzz/h, for the isotope's tabulated quadrupole moment Q (Stone, IAEA, INDC(NDS)-0833, 2021). A site's number counts its element's sites in the structure's order.", "Spin–orbit coupling is left out, which can move the gradients at and beside Sb. In our tests it moved some heavy elements' by next to nothing, and Bi's in Bi₂Se₃ by over half.", "The remaining notes are on the crystal's structure and ground state.", "The gap of a halide in r²SCAN+rVV10 is typically 25 to 35% too narrow, by our tests.", "With spin–orbit coupling a gap in r²SCAN+rVV10 is usually too narrow, so it needn't be nearer the real one than the gap without."], "structure": {"cell": {"a": 7.746, "c": 19.252}, "sites": [["Rb", "3a", 0, 0, 0], ["K", "3a", 0, 0, 0.211], ["K", "3a", 0, 0, 0.7259], ["Sb", "3a", 0, 0, 0.5128], ["Cl", "9b", 0.0037, 0.7384, 0.5975], ["Cl", "9b", 0.0492, 0.3432, 0.109]], "relaxed_in": "r²SCAN+rVV10", "starting_structure": "a calculated one from the Alexandria database"}, "values": {"sites": {"Rb": {"Vzz_1e21_V_per_m2": 1.52, "asymmetry": 0.0, "isotope": "87Rb", "quadrupole_coupling_size_MHz": 4.9, "highest_NQR_line_MHz": 2.45}, "K1": {"Vzz_1e21_V_per_m2": 1.38, "asymmetry": 0.0, "isotope": "39K", "quadrupole_coupling_size_MHz": 2.02, "highest_NQR_line_MHz": 1.01}, "K2": {"Vzz_1e21_V_per_m2": 0.68, "asymmetry": 0.0, "isotope": "39K", "quadrupole_coupling_size_MHz": 0.986, "highest_NQR_line_MHz": 0.493}, "Sb": {"Vzz_1e21_V_per_m2": -1.58, "asymmetry": 0.0, "isotope": "121Sb", "quadrupole_coupling_size_MHz": 20.8, "highest_NQR_line_MHz": 6.24}, "Cl1": {"Vzz_1e21_V_per_m2": 11.8, "asymmetry": 0.07, "Vzz_axis": "towards a neighbouring Sb", "isotope": "35Cl", "quadrupole_coupling_size_MHz": 23.4, "highest_NQR_line_MHz": 11.7}, "Cl2": {"Vzz_1e21_V_per_m2": 8.74, "asymmetry": 0.1, "Vzz_axis": "towards a neighbouring Sb", "isotope": "35Cl", "quadrupole_coupling_size_MHz": 17.3, "highest_NQR_line_MHz": 8.64}}}, "ground_state": {"method": "r²SCAN+rVV10", "program": "dft", "energy_above_hull_meV_per_atom": 46, "magnetic_order": "none"}, "notes_on_the_results": {"notes": ["By Löwdin's projections, Cl1's p orbital along the axis of Vzz holds 1.70 electrons, and the two across it 1.95 each on average; Cl2's p orbital along the axis of Vzz holds 1.75 electrons, and the two across it 1.94 each on average. These counts move charge from anions to cations, so they compare only between sites with like neighbours, and to about 0.03 electron. In our tests such counts followed large changes of a gradient, but not always those of about 10%."]}, "run_times": {"this_property": ["r²SCAN+rVV10 single point with electric field gradients (10 atoms, 5×5×5 k-mesh): 29 s on 4 vCPUs (Intel Xeon).", "r²SCAN+rVV10 single point (10 atoms, 5×5×5 k-mesh): 36 s on 4 vCPUs (Intel Xeon).", "Together these used 4.3 vCPU-minutes."]}}